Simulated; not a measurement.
{"formula": "CdPa4O10", "space_group": "I4/m", "property": "magnetic ground state among collinear orders", "method": {"name": "r²SCAN", "program": "dft", "known_error": "On compounds of Ce, Yb and the actinides in our tests, it told rightly whether a magnet has a net moment or is an antiferromagnet in 29 of 41, and gave moments to 30 of 43 that have no magnetic order. Its competing phases and elements may have used any of our builds. Put on one zero, their energies agreed within 0.13 meV per atom in nine of ten, but about one magnetic run in fifty ended in another state."}, "notes": ["The moments are spins alone, and a site's is that within a sphere whose radius is about 0.4 of its atom's shortest bond.", "The values with spin–orbit coupling rest on a further run, with no atom moved and the spins started along c. All the others leave it out.", "The polarisation is averaged over about 0.1 eV.", "Few compounds of Pa have been made, so a missing competing phase is likelier than usual.", "A partly filled 5f shell has several states in r²SCAN, and a calculation can end in one that is up to 0.1 eV per atom above the lowest, with another gap and another ranking of the magnetic orders.", "The moments on protactinium are the spins alone, without the orbital moment, which opposes the spin and is usually as large or larger. The real moments on protactinium, and their order, may be quite different, or they may vanish.", "r²SCAN can give a metal moments that are too large, or that the real one lacks, and can choose the wrong order."], "caution": "Some of these results are doubtful; see the notes after them.", "values": {"magnetic_order": "ferromagnetic", "kind_of_order_is_decided_in_this_method": true, "net_moment_μB_per_formula_unit": 2.0, "magnetisation_T": 0.12, "site_moments_μB": {"Pa": 0.4}, "spin_polarisation_at_fermi_level_percent": 99, "whole_band_gap_of_the_insulating_spin_eV": 3.81, "with_spin_orbit": {"sizes_of_spin_moments_μB": {"Pa": 0.26}, "net_spin_moment_μB_per_formula_unit": 1.33}, "without_it_on_the_same_k_points": {"sizes_of_spin_moments_μB": {"Pa": 0.4}, "net_spin_moment_μB_per_formula_unit": 2.0}, "list_of_orders": [{"order": "parallel spins", "energy_meV_per_magnetic_atom": 0}, {"order": "spins opposed in 1/4 of the Pa–Pa pairs at 3.81 Å and none at 3.89 Å", "energy_meV_per_magnetic_atom": 7.7}, {"order": "spins opposed in half of the Pa–Pa pairs at 3.81 Å and none at 3.89 Å", "energy_meV_per_magnetic_atom": 13.4}, {"order": "spins opposed in 1/4 of the Pa–Pa pairs at 3.81 Å and all at 3.89 Å (0.3 μB on Pa)", "energy_meV_per_magnetic_atom": 19.5}, {"order": "spins opposed in all of the Pa–Pa pairs at 3.81 Å and all at 3.89 Å (0.3 μB on only half of the Pa)", "energy_meV_per_magnetic_atom": 25}]}, "structure": {"cell": {"a": 8.569, "c": 5.421}, "sites": [["Cd", "2a", 0, 0, 0], ["Pa", "8h", 0.203, 0.3988, 0], ["O", "4d", 0, 0.5, 0.25], ["O", "16i", 0.1016, 0.2081, 0.2574]], "relaxed_in": "r²SCAN", "starting_structure": "a calculated one from the Alexandria database"}, "ground_state": {"method": "r²SCAN", "program": "dft", "energy_above_hull_meV_per_atom": 36}, "notes_on_the_results": {"notes": ["By their coarse meshes of k-points, the list's energies can be several meV off.", "This is the lowest state found from eight collinear starts. The list's distances and energies, per Pa, are from rougher runs with fewer k-points, on the structure relaxed from parallel spins. With the full k-points, and relaxed only where that promised a gain, the best other state of short period (spins opposed in half of the pairs at 3.81 Å and none at 3.89 Å) lies 13.0 meV per Pa higher. An order that turns over less often, as with two layers up and two down, or unevenly, as with one spin in four, lies closer to parallel spins, at +7.5 meV per Pa with the full k-points, but isn't counted as the best other state. The list leaves out further states, from +29 up.", "It is a half-metal, with its gap in the minority spin. r²SCAN puts the filled 5f levels of protactinium too high and the empty ones too low, which can close a gap, and then makes its magnetic order and spin polarisation unreliable. Such salts are usually insulators, so the real crystal may well have a gap.", "Spin–orbit coupling takes the ground state's density of states at the Fermi level from 0.36 to 0.47 per eV per atom."]}}